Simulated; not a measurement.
{"formula": "LaTi11O20", "space_group": "P-1", "property": "electric field gradients and quadrupole couplings", "method": {"name": "r²SCAN+U (U = 1.4 eV on Ti)", "program": "dft", "known_error": "In our tests on 74 crystals, none a known magnet or with a U, 83 quadrupole couplings lay typically 10% from the measured ones, but small ones can be far off, and in four salts with nearly degenerate d orbitals Fe's Mössbauer splittings were mostly 1.6 to 3 times too large."}, "notes": ["The gradients are for atoms at rest. Vzz is the tensor's principal value of largest size. A coupling is the size of eQVzz/h, for the isotope's tabulated quadrupole moment Q (Stone, IAEA, INDC(NDS)-0833, 2021). A site's number counts its element's sites in the structure's order.", "The gradients are those of the magnetic state, whose order, uneven filling of the orbitals or slight distortion can give a site a gradient or an asymmetry that the structure's symmetry forbids. Where it makes a site's atoms differ, the largest is given. An NQR line leaves out the hyperfine field of that order, which would split it.", "The remaining notes are on the crystal's structure and ground state.", "r²SCAN+U can choose the wrong magnetic order, or give one to a crystal that really has none.", "A U can give moments to a compound with one d electron that really has none, as it does the metal SrVO₃, and VO₂, whose ions really pair."], "caution": "Some of these results are doubtful; see the notes after them.", "values": {"sites": {"La": {"Vzz_1e21_V_per_m2": 8.9, "asymmetry": 0.96, "Vzz_axis": "at 40° to its shortest bond (to O)", "isotope": "139La", "quadrupole_coupling_size_MHz": 44.3, "highest_NQR_line_MHz": 8.56}, "Ti1": {"Vzz_1e21_V_per_m2": -1.3, "asymmetry": 0.91, "isotope": "49Ti", "quadrupole_coupling_size_MHz": 7.77, "highest_NQR_line_MHz": 1.52}, "Ti2": {"Vzz_1e21_V_per_m2": 3.29, "asymmetry": 0.51, "isotope": "49Ti", "quadrupole_coupling_size_MHz": 19.7, "highest_NQR_line_MHz": 4.1}, "Ti3": {"Vzz_1e21_V_per_m2": 3.48, "asymmetry": 0.16, "isotope": "49Ti", "quadrupole_coupling_size_MHz": 20.8, "highest_NQR_line_MHz": 4.44}, "Ti4": {"Vzz_1e21_V_per_m2": 5.48, "asymmetry": 0.31, "isotope": "49Ti", "quadrupole_coupling_size_MHz": 32.7, "highest_NQR_line_MHz": 6.95}, "Ti5": {"Vzz_1e21_V_per_m2": 5.5, "asymmetry": 0.38, "isotope": "49Ti", "quadrupole_coupling_size_MHz": 32.8, "highest_NQR_line_MHz": 6.93}, "Ti6": {"Vzz_1e21_V_per_m2": 4.99, "asymmetry": 0.89, "isotope": "49Ti", "quadrupole_coupling_size_MHz": 29.8, "highest_NQR_line_MHz": 5.84}, "Ti7": {"Vzz_1e21_V_per_m2": -1.66, "asymmetry": 0.94, "isotope": "49Ti", "quadrupole_coupling_size_MHz": 9.9, "highest_NQR_line_MHz": 1.92}, "Ti8": {"Vzz_1e21_V_per_m2": 4.39, "asymmetry": 0.49, "isotope": "49Ti", "quadrupole_coupling_size_MHz": 26.2, "highest_NQR_line_MHz": 5.48}, "Ti9": {"Vzz_1e21_V_per_m2": 2.51, "asymmetry": 0.21, "isotope": "49Ti", "quadrupole_coupling_size_MHz": 15.0, "highest_NQR_line_MHz": 3.2}, "Ti10": {"Vzz_1e21_V_per_m2": 2.49, "asymmetry": 0.64, "isotope": "49Ti", "quadrupole_coupling_size_MHz": 14.9, "highest_NQR_line_MHz": 3.05}, "Ti11": {"Vzz_1e21_V_per_m2": -0.99, "asymmetry": 0.66, "isotope": "49Ti", "quadrupole_coupling_size_MHz": 5.92, "highest_NQR_line_MHz": 1.21}, "O1": {"Vzz_1e21_V_per_m2": 2.61, "asymmetry": 0.9, "isotope": "17O", "quadrupole_coupling_size_MHz": 1.61, "highest_NQR_line_MHz": 0.434}, "O2": {"Vzz_1e21_V_per_m2": 1.03, "asymmetry": 0.54, "isotope": "17O", "quadrupole_coupling_size_MHz": 0.639, "highest_NQR_line_MHz": 0.182}, "O3": {"Vzz_1e21_V_per_m2": 1.86, "asymmetry": 0.21, "isotope": "17O", "quadrupole_coupling_size_MHz": 1.15, "highest_NQR_line_MHz": 0.343}, "O4": {"Vzz_1e21_V_per_m2": -1.43, "asymmetry": 0.73, "isotope": "17O", "quadrupole_coupling_size_MHz": 0.885, "highest_NQR_line_MHz": 0.245}, "O5": {"Vzz_1e21_V_per_m2": 1.43, "asymmetry": 0.62, "isotope": "17O", "quadrupole_coupling_size_MHz": 0.886, "highest_NQR_line_MHz": 0.25}, "O6": {"Vzz_1e21_V_per_m2": -1.18, "asymmetry": 0.53, "isotope": "17O", "quadrupole_coupling_size_MHz": 0.732, "highest_NQR_line_MHz": 0.209}, "O7": {"Vzz_1e21_V_per_m2": 1.18, "asymmetry": 0.68, "isotope": "17O", "quadrupole_coupling_size_MHz": 0.731, "highest_NQR_line_MHz": 0.204}, "O8": {"Vzz_1e21_V_per_m2": -1.96, "asymmetry": 0.61, "isotope": "17O", "quadrupole_coupling_size_MHz": 1.21, "highest_NQR_line_MHz": 0.343}, "O9": {"Vzz_1e21_V_per_m2": 2.18, "asymmetry": 0.52, "isotope": "17O", "quadrupole_coupling_size_MHz": 1.35, "highest_NQR_line_MHz": 0.386}, "O10": {"Vzz_1e21_V_per_m2": 1.92, "asymmetry": 0.88, "isotope": "17O", "quadrupole_coupling_size_MHz": 1.19, "highest_NQR_line_MHz": 0.32}, "O11": {"Vzz_1e21_V_per_m2": -1.95, "asymmetry": 0.32, "isotope": "17O", "quadrupole_coupling_size_MHz": 1.21, "highest_NQR_line_MHz": 0.356}, "O12": {"Vzz_1e21_V_per_m2": 2.02, "asymmetry": 0.12, "isotope": "17O", "quadrupole_coupling_size_MHz": 1.25, "highest_NQR_line_MHz": 0.373}, "O13": {"Vzz_1e21_V_per_m2": -2.67, "asymmetry": 0.78, "isotope": "17O", "quadrupole_coupling_size_MHz": 1.65, "highest_NQR_line_MHz": 0.453}, "O14": {"Vzz_1e21_V_per_m2": 1.93, "asymmetry": 0.76, "isotope": "17O", "quadrupole_coupling_size_MHz": 1.2, "highest_NQR_line_MHz": 0.329}, "O15": {"Vzz_1e21_V_per_m2": 1.88, "asymmetry": 0.82, "isotope": "17O", "quadrupole_coupling_size_MHz": 1.16, "highest_NQR_line_MHz": 0.317}, "O16": {"Vzz_1e21_V_per_m2": -2.62, "asymmetry": 0.27, "isotope": "17O", "quadrupole_coupling_size_MHz": 1.62, "highest_NQR_line_MHz": 0.479}, "O17": {"Vzz_1e21_V_per_m2": 2.61, "asymmetry": 0.74, "isotope": "17O", "quadrupole_coupling_size_MHz": 1.62, "highest_NQR_line_MHz": 0.447}, "O18": {"Vzz_1e21_V_per_m2": -1.96, "asymmetry": 0.61, "isotope": "17O", "quadrupole_coupling_size_MHz": 1.22, "highest_NQR_line_MHz": 0.343}, "O19": {"Vzz_1e21_V_per_m2": 1.11, "asymmetry": 0.5, "isotope": "17O", "quadrupole_coupling_size_MHz": 0.687, "highest_NQR_line_MHz": 0.197}, "O20": {"Vzz_1e21_V_per_m2": -1.3, "asymmetry": 0.34, "isotope": "17O", "quadrupole_coupling_size_MHz": 0.806, "highest_NQR_line_MHz": 0.237}}}, "structure": {"cell": {"a": 7.12, "b": 7.764, "c": 13.318, "alpha": 89.6, "beta": 92.59, "gamma": 104.5}, "sites": [["La", "2i", 0.0493, 0.1732, 0.2281], ["Ti", "2i", 0.1343, 0.3597, 0.7137], ["Ti", "2i", 0.1727, 0.5682, 0.0723], ["Ti", "2i", 0.1912, 0.2896, 0.9215], ["Ti", "2i", 0.1859, 0.4298, 0.4842], ["Ti", "2i", 0.1885, 0.0671, 0.5691], ["Ti", "2i", 0.1909, 0.9258, 1.0005], ["Ti", "2i", 0.1925, 0.8036, 0.4119], ["Ti", "2i", 0.467, 0.5663, 0.2892], ["Ti", "2i", 0.4805, 0.7867, 0.6306], ["Ti", "2i", 0.486, 0.71, 0.871], ["Ti", "2i", 0.4947, 0.0785, 0.7933], ["O", "2i", -0.0088, 0.5971, 0.1719], ["O", "2i", -0.0049, 0.1053, 0.6752], ["O", "2i", -0.0005, 0.1693, 0.4807], ["O", "2i", -0.002, 0.6831, 0.9687], ["O", "2i", 0.0084, 0.5559, 0.4014], ["O", "2i", 0.0235, 0.0429, 0.9039], ["O", "2i", 0.316, 0.3624, 0.3716], ["O", "2i", 0.3235, 0.9488, 0.6685], ["O", "2i", 0.3222, 0.3309, 0.6027], ["O", "2i", 0.3253, 0.8827, 0.8702], ["O", "2i", 0.3268, 0.6849, 0.5198], ["O", "2i", 0.326, 0.4382, 0.1702], ["O", "2i", 0.3272, 0.5361, 0.9536], ["O", "2i", 0.3396, 0.823, 0.0984], ["O", "2i", 0.3377, 0.179, 0.0283], ["O", "2i", 0.3381, 0.2532, 0.7975], ["O", "2i", 0.3394, 0.0405, 0.4449], ["O", "2i", 0.3465, 0.7672, 0.3064], ["O", "2i", 0.3525, 0.6033, 0.7318], ["O", "2i", 0.3699, 0.1122, 0.2331]], "relaxed_in": "r²SCAN+U (U = 1.4 eV on Ti)", "starting_structure": "a guess, made by putting other elements into another crystal's structure, and relaxing or resizing it with learned potentials"}, "ground_state": {"method": "r²SCAN+U", "program": "dft", "energy_above_hull_meV_per_atom": 15, "magnetic_order": "antiferromagnetic"}, "notes_on_the_results": {"notes": ["Where the asymmetry is near 1, Vzz's sign and axis say little.", "The remaining notes are on the crystal's structure and ground state.", "The electrons with a U may settle in several states, and this is the lowest that a search found in this cell."]}, "run_times": {"this_property": ["r²SCAN+U single point with electric field gradients (64 atoms, 64 k-points, spin-polarised): 16 min on 16 vCPUs (AMD EPYC)."]}}